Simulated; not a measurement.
{"formula": "Cs2Rb2CdP2", "space_group": "R-3m", "property": "relaxed structure and formation energy", "method": {"name": "r²SCAN+rVV10", "program": "dft"}, "notes": ["A learned potential took the relaxation's first steps, and DFT finished it. No distortion of lower symmetry was looked for, except any that an order of spins or orbitals brings, so the crystal may be unstable against one.", "The hull is built from a list of measured and predicted phases of these elements, in the same method. Most of those were relaxed by a learned potential and then loosely by DFT, which in a few left the potential's cell as it was.", "The formation energy is relative to bcc Cs, bcc Rb, hcp Cd and black P (measured enthalpies usually start from red P or else from white P, which lies higher).", "Our list of phases has no other structure of this formula, so none was compared."], "caution": "Some of these results are doubtful; see the notes after them.", "values": {"formation_energy_eV_per_atom": -0.454, "energy_above_hull_meV_per_atom": 0, "cohesive_energy_eV_per_atom": 2.12, "band_gap_eV": 0.9, "gap_is_direct": false, "least_direct_gap_eV": 1.16, "density_g_per_cm3": 3.45, "volume_Å3_per_atom": 42.03, "magnetic_order": "none", "dimensions_of_bonding": 3, "is_polar": false, "nearest_neighbours_Å": {"Cd–P": 2.39, "Cs–P": 3.54, "Rb–P": 3.56}, "neighbours": {"Cs": "4 P (1 at 3.54 and 3 at 3.66 Å) [CsP₄ tetrahedron]", "Rb": "3 P at 3.56 Å [RbP₃, with angles of 114°]", "Cd": "2 P at 2.39 Å (180° apart)", "P": "1 Cd at 2.39 Å, 4 Cs (1 at 3.54 and 3 at 3.66 Å) and 3 Rb at 3.56 Å [PCdCs₄Rb₃ cube]"}, "shortest_distances_of_other_pairs_Å": {"Rb–Cd": 3.75}, "lowest_mixture_of_other_formulas": [{"formula": "Cs4CdP2", "space_group": "R-3m", "share_of_atoms": 0.5, "formation_energy_eV_per_atom": -0.472, "structure_is_by_analogy": true}, {"formula": "Rb4CdP2", "space_group": "R-3m", "share_of_atoms": 0.5, "formation_energy_eV_per_atom": -0.434, "structure_is_by_analogy": true}], "energy_above_that_mixture_meV_per_atom": -1}, "structure": {"cell": {"a": 5.963, "c": 28.667}, "sites": [["Cs", "6c", 0, 0, 0.2069], ["Rb", "6c", 0, 0, 0.3855], ["Cd", "3a", 0, 0, 0], ["P", "6c", 0, 0, 0.0834]], "relaxed_in": "r²SCAN+rVV10", "before_relaxation": {"source": "a calculated one from the Open Quantum Materials Database", "space_group": "R-3m", "cell": {"a": 6.025, "c": 28.579}, "sites": [["Cs", "6c", 0, 0, 0.2083], ["Rb", "6c", 0, 0, 0.3891], ["Cd", "3a", 0, 0, 0], ["P", "6c", 0, 0, 0.0845]]}}, "notes_on_the_results": {"notes": ["No moments survive from a start with parallel spins.", "The band gap is indirect, from the zone-boundary point k = (0.5, 0, 0.5) to Γ. The least direct gap lies at Γ. Here k is in the reciprocal axes of the conventional cell.", "At its size, the gap in r²SCAN+rVV10 is typically 20 to 40% too narrow, by our tests, and can be under half the real one."], "on_the_method": {"known_error": "On compounds with a large volume per atom in our tests, it missed measured formation enthalpies by 0.06 eV per atom and volumes by 1.7% on average. Its competing phases and elements may have used any of our builds. Put on one zero, their energies agreed within 0.13 meV per atom in nine of ten, but about one magnetic run in fifty ended in another state."}}, "run_times": {"relaxation_and_ground_state": ["The learned potential PET-MAD, first guess at the structure, which DFT may not use (7 atoms): 10 s on 4 vCPUs (Intel Xeon).", "r²SCAN+rVV10 single point, 2 runs (7 atoms): 6 s (200 k-points) and 7 s (32 k-points, spin-polarised) on 4 vCPUs (AMD EPYC).", "r²SCAN+rVV10 relaxation (7 atoms, 64 k-points, 6 steps): 17 s on 4 vCPUs (Intel Xeon).", "r²SCAN+rVV10 relaxation (7 atoms, 196 k-points, 2 steps): 6 s on 16 vCPUs (AMD EPYC).", "r²SCAN+rVV10 single point with band energies (7 atoms, 108 k-points, bands at 69 k-points): 10 s on 16 vCPUs (Intel Xeon).", "r²SCAN+rVV10 single point with band energies, 2 runs (7 atoms, 108 k-points): 8 s (bands at 11 k-points) and 9 s (bands at 19 k-points) on 4 vCPUs (AMD EPYC).", "Together these used 8.1 vCPU-minutes."]}}